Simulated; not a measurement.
{"formula": "KLi2NpBr6", "space_group": "R3", "property": "band gap", "method": {"name": "HSE06, without phonons or spin–orbit coupling", "program": "dft", "known_error": "We have no test on such magnets, and in our tests on four magnetic dioxides of actinides HSE06 missed the measured gap by 0.3 eV on average."}, "notes": ["Spin–orbit coupling, which is left out, splits a partly filled f shell, and may change this gap markedly.", "The remaining notes are on the crystal's structure and ground state.", "A partly filled 5f shell has several states in r²SCAN, and a calculation can end in one that is up to 0.1 eV per atom above the lowest, with another gap and another ranking of the magnetic orders.", "The ground state's moments on neptunium are the spins alone, without the orbital moments that spin–orbit coupling brings. The real moments on neptunium, and their order, may be quite different, or they may vanish.", "r²SCAN puts the filled 5f levels of neptunium too high and the empty ones too low, so the real gap may be much wider than r²SCAN's, as it was by 1.5 to 2 eV in our tests of three dioxides.", "r²SCAN+rVV10 can choose the wrong magnetic order, or give one to a crystal that really has none."], "caution": "The crystal's structure or ground state is in some doubt; see the notes after the results.", "structure": {"cell": {"a": 7.234, "c": 19.383}, "sites": [["K", "3a", 0, 0, 0], ["Li", "3a", 0, 0, 0.2118], ["Li", "3a", 0, 0, 0.7169], ["Np", "3a", 0, 0, 0.5205], ["Br", "9b", -0.0001, 0.3646, 0.4576], ["Br", "9b", 0.0868, 0.7481, 0.2891]], "relaxed_in": "r²SCAN+rVV10", "starting_structure": "a calculated one from the Alexandria database"}, "values": {"band_gap_eV": 3.84, "gap_type": "direct", "valence_top_at": "Γ", "conduction_bottom_at": "Γ", "least_direct_gap_eV": 3.84, "band_gap_with_spin_orbit_eV": null}, "ground_state": {"method": "r²SCAN+rVV10", "program": "dft", "energy_above_hull_meV_per_atom": 61, "band_gap_eV": 1.97, "band_gap_with_spin_orbit_eV": 1.9, "magnetic_order": "ferromagnetic", "kind_of_order_is_decided_in_this_method": false}, "notes_on_the_results": {"notes": ["Both edges belong to the majority spin.", "HSE06 with spin–orbit coupling isn't set up here for magnets. The change that the coupling makes in r²SCAN+rVV10 would leave a gap of 3.77 eV, but what it does to this partly filled shell there needn't hold in HSE06.", "The remaining notes are on the crystal's structure and ground state.", "The magnetic order is undecided, since the lowest states are too close to rank with confidence."]}, "run_times": {"this_property": ["HSE06 single point with band energies, 2 runs (10 atoms, 3×3×3 k-mesh, bands at 4 k-points, spin-polarised): 2.1 to 3.1 min each on 16 vCPUs (Intel Xeon).", "PBEsol+U single point, 3 runs (10 atoms, 2×2×2 k-mesh, spin-polarised): 4 to 20 s each on 4 vCPUs (AMD EPYC), summing to 33 s.", "PBEsol+U search for the lowest filling of the orbitals (10 atoms, 2×2×2 k-mesh, spin-polarised, light settings): 22 s on 4 vCPUs (AMD EPYC).", "Together these used 87 vCPU-minutes."]}}